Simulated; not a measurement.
{"property": "core-level binding energies and their shifts (XPS)", "surface": "bare rutile TiO₂(110)", "species": "What this step leaves on the surface.", "step": "Dissociative adsorption, on bare rutile TiO₂(110): InMe₃ dissociates at its bond to Me", "equation": "InMe₃ → InMe₂* + Me*", "notation": "A star marks what is bound to the surface. Me is methyl.", "molecules": ["InMe₃, trimethylindium (TMIn)"], "structure_from": "r²SCAN+rVV10 in our DFT code relaxed it, after a search with a learned potential. In that functional the step's energy is -1.63 eV, where a negative one is downhill. That doesn't show that the step occurs, and the product may have lower forms.", "series": ["Core levels after a step on several surfaces: InMe₃ dissociates at its bond to Me, changing the surface", "Core levels after a step on bare rutile TiO₂(110): MMe₃ dissociates at its bond to Me, changing the central atom M"], "slab": "The slab was cut from the bulk crystal, with 3 trilayers, of which the lowest is held. Its back has split water, which stands in for the crystal below. Here its cell has 78 O, 36 Ti, 21 H, In and 3 C in all, on 1.15 nm², which makes 0.87 of the added species per nm². Binding on this face swings with the number of layers. On the bare slab, split water is bound about 0.1 eV (8%) more strongly than the mean for six and seven layers, and NH₃ within 2% of it. The slab's highest filled level lies in its lower half, about 0.3 eV inside the upper half's gap.", "definition": "A binding energy is the energy that takes one electron out of that atom's core shell, with the other electrons relaxed and the nuclei held, as in the main line of an X-ray photoelectron spectrum (XPS). It counts from the clean face's vacuum level, with the substrate's own lines held where they are on the clean face, as spectra are aligned in practice. A measured spectrum counts from the sample's Fermi level, and so lies several eV lower, so it's the distances between the lines here, the substrate's included, that compare with one. A shift is this line less the other, so that a positive one is a higher binding energy. Its initial-state part is the change in the depth of the shell's Kohn–Sham level without a hole, and its final-state part is the rest, which is negative where the hole is better screened. Satellites, multiplets and vibrations are left out.", "method": "Plane-wave PAW DFT in VASP 6.6.1, in r²SCAN, HSE06 and PBEsol, all on that one structure, with a cutoff of 450 eV, real-space projectors, Gaussian smearing of 0.05 eV, a shifted 2×2 mesh, and the Coulomb kernel cut off across the vacuum. The PAW files are O, Ti_sv, H, In_d and C. Each energy is the difference of two self-consistent total energies, with and without the hole (ΔSCF). The hole is spherical and has no spin, and the rest of the core is frozen. The runs have no spin. The electron leaves the slab. Our own classical correction turns the thin slab, with a hole in every cell, into a thick solid with one hole. It treats the hole as a charge in a layered dielectric (after Komsa and Pasquarello, Phys. Rev. Lett. 110, 095505, 2013), whose permittivity is the slab's own answer to a field in r²SCAN. With a hole the bands' fillings are held, with few or no empty bands, so VASP's warnings of too few bands and of their order are expected. The energy is minimised until a step gains under 3 meV, or for at most 16 steps (twice, if those still gain over 30), in PBEsol from the ground state's orbitals, and then in each other functional from the last one's. That aims at the state which grows out of the ground state, though where the hole pulls an empty level down, electrons can drift into it. HSE06 took one point of that mesh, plus r²SCAN's change from there to the whole mesh. Charges are Bader's, from critic2, and count the hole's own. They're only a rough guide to a shift, since a hole makes its atom's basin swell, and the border between two atoms of one element moves easily. So a species' gain of Bader electrons overstates what the hole draws from the slab, most of all where its atom is bonded to the surface. A bond here is a distance within about 0.4 Å of the sum of two covalent radii.", "scale": "The calculation gives only differences, so each functional is made to match one measured line of each element, which no shift depends on: In 3d5/2 at 443.9 eV from the Fermi level in indium (as given by the X-Ray Data Booklet), with HSE06 made to match r²SCAN on InMe3 gas instead; C 1s at 290.84 eV in CH4 gas (as given by Wang and Chong, 2025); Ti 2p3/2 at 453.8 eV from the Fermi level in titanium (as given by the X-Ray Data Booklet), with HSE06 made to match r²SCAN on TiCl4 gas instead; O 1s at 539.9 eV in H2O gas (as given by Ozaki et al., 2016). ", "known_errors": "Our lab check was on OH, water and small molecules on oxides, half of them on TiO₂. r²SCAN missed 14 measured shifts between two lines of one element in one sample by 0.30 eV on average, or 11% of their mean size (HSE06 by 0.31 eV and PBEsol by 0.29 eV), and by 1.1 at most, and had the right sign in 14 of the 14 of 0.2 eV or more. It missed 4 distances between lines of unlike elements by 0.34 eV on average, or 0.16% (HSE06 by 0.26 eV and PBEsol by 0.53 eV), and by 0.5 at most. That met our own marks. It had no case like this one, with such a species on this sort of substrate, so these values' errors may be larger. A transition metal's own line in a compound is less sure: r²SCAN missed 6 measured shifts of Ti, Cr, Fe and Co between gases by 0.45 eV on average, or 18% (HSE06 by 0.30 eV). The scale of In and Ti is set in a metallic crystal, and carries over to other materials less well. On such scales r²SCAN's binding energies of gases were off from measurements by -0.1 to +0.1 eV for Sn, -1.2 to -0.3 eV for Ti, -1.1 to -0.3 eV for Cr, +0.3 to +0.4 eV for Fe and +0.2 to +0.9 eV for Co (at most 0.3%), and no other element was tested. A distance between such a line and another element's has that error too, and shifts between like compounds should be surer. On the molecules by which we chose the PAW files, r²SCAN's shifts differed on average from those of all-electron PySCF, whose whole core relaxes, by 0.04 eV for In (2%; 3 molecules; 0.08 eV in the final-state part alone), 0.05 eV for C (1%; 10 molecules; 0.03 eV in the final-state part alone), 0.09 eV for Ti (3%; 3 molecules; 0.10 eV in the final-state part alone) and 0.03 eV for O (2%; 8 molecules; 0.05 eV in the final-state part alone). In tests on a few insulators and semiconductors, a line moved by 0.03 eV on average and 0.16 at most with the holes twice as far apart, at the same coverage (21 holes, in PBEsol); by 0.03 eV on average and 0.10 at most with a thicker slab (9 holes, in PBEsol); by 0.01 eV on average and 0.08 at most with a finer k-mesh (15 holes, in PBEsol); by 0.03 eV on average and 0.13 at most with a cutoff of 600 eV and exact projectors (9 holes, in r²SCAN). Between our thin slabs of one compound, the distance of the substrate's own lines from each other varies by up to about 0.4 eV (0.7 in SrTiO₃). No shift of a surface species from a free molecule was checked against measurements, and such a one also has the error of the face's vacuum level. The lines are for this coverage, and include the field of the species in the other cells. In three PBEsol tests outside metals, a quarter of the coverage moved a line by 0.14 to 0.37 eV, or 14 to 27% of the species' change to the vacuum level. A line also depends on its structure: bonds 0.02 Å shorter moved one molecule's Hf 4f by 0.22 eV.", "substrate": {"about": "Its own lines are of a hole on one atom near the clean slab's middle, which is only 4 Å under its outermost atoms, moved by their initial-state shifts to the mean of that element's atoms there.", "binding_energy_eV": {"Ti 2p3/2": {"r²SCAN": 463.75, "HSE06": 464.07, "PBEsol": 463.3}, "O 1s": {"r²SCAN": 536.06, "HSE06": 536.14, "PBEsol": 536.12}}, "standard_deviation_of_those_atoms'_levels_in_r²SCAN_eV": {"Ti": 0.2, "O": 0.26}, "electronic_permittivity_in_the_slab's_middle_in_r²SCAN": 6.1, "change_of_the_vacuum_level_from_the_clean_face's_in_r²SCAN_eV": -0.87}, "lines": [{"line": "In 3d5/2", "atom": "In1", "which_is": "In in C2H6In, bonded to 2 C, and to 2 O of the surface", "atoms_like_it_with_itself": 1, "bond_lengths_ang": {"C": [2.14, 2.15], "surface O": [2.24, 2.24]}, "height_over_the_clean_face's_outermost_heavy_atom_ang": 1.7, "binding_energy_eV": {"r²SCAN": 450.59, "HSE06": 450.64, "PBEsol": 450.5}, "shifts": [{"from": "free InMe3's In bonded to 3 C", "eV": {"r²SCAN": 0.1, "HSE06": 0.14, "PBEsol": 0.0}, "initial-state_part_in_r²SCAN_eV": 1.43, "final-state_part_in_r²SCAN_eV": -1.33}], "in_r²SCAN": {"bader_charge_without_and_with_the_hole_e": [1.42, 1.83], "species'_gain_of_bader_electrons_with_the_hole": 0.23, "correction_for_the_hole's_images_already_included_eV": 3.05}}, {"line": "C 1s", "atom": "C2", "which_is": "C in CH3, bonded to 3 H, and to Ti of the surface", "atoms_like_it_with_itself": 1, "bond_lengths_ang": {"H": [1.09, 1.09, 1.09], "surface Ti": [2.07]}, "height_over_the_clean_face's_outermost_heavy_atom_ang": 1.2, "binding_energy_eV": {"r²SCAN": 288.54, "HSE06": 288.68, "PBEsol": 288.53}, "shifts": [{"from": "free InMe3's C bonded to 3 H and In", "eV": {"r²SCAN": -0.81, "HSE06": -0.71, "PBEsol": -0.94}, "initial-state_part_in_r²SCAN_eV": 0.74, "final-state_part_in_r²SCAN_eV": -1.55}], "in_r²SCAN": {"bader_charge_without_and_with_the_hole_e": [-0.45, -1.24], "species'_gain_of_bader_electrons_with_the_hole": 0.41, "correction_for_the_hole's_images_already_included_eV": 2.87}}, {"line": "C 1s", "atom": "C3", "which_is": "C in C2H6In, bonded to 3 H and In", "atoms_like_it_with_itself": 2, "bond_lengths_ang": {"H": [1.09, 1.09, 1.09], "In": [2.14]}, "height_over_the_clean_face's_outermost_heavy_atom_ang": 3.0, "binding_energy_eV": {"r²SCAN": 289.54, "HSE06": 289.63, "PBEsol": 289.62}, "shifts": [{"from": "free InMe3's C bonded to 3 H and In", "eV": {"r²SCAN": 0.19, "HSE06": 0.24, "PBEsol": 0.15}, "initial-state_part_in_r²SCAN_eV": 1.37, "final-state_part_in_r²SCAN_eV": -1.18}], "in_r²SCAN": {"bader_charge_without_and_with_the_hole_e": [-0.35, -1.19], "species'_gain_of_bader_electrons_with_the_hole": 0.2, "range_of_the_like_atoms'_initial-state_shifts_from_this_one_eV": [0.0, 0.22], "correction_for_the_hole's_images_already_included_eV": 3.27}}, {"line": "Ti 2p3/2", "atom": "Ti4", "which_is": "surface Ti bonded to 5 O, and to C of the species", "atoms_like_it_with_itself": 1, "bond_lengths_ang": {"O": [1.94, 1.95, 1.96, 1.98, 2.37], "species C": [2.07]}, "height_over_the_clean_face's_outermost_heavy_atom_ang": -0.9, "doubt": "Its energy was slow to settle, probably as electrons drifted into a level that the hole pulls down. So every functional's value may include some or all of that transfer, and a measured line may be split, or lie higher. ", "binding_energy_eV": {"r²SCAN": 463.42, "HSE06": 463.5, "PBEsol": 463.04}, "shifts": [{"from": "the substrate's own line", "eV": {"r²SCAN": -0.32, "HSE06": -0.57, "PBEsol": -0.26}, "initial-state_part_in_r²SCAN_eV": -0.48, "final-state_part_in_r²SCAN_eV": 0.16}], "in_r²SCAN": {"bader_charge_without_and_with_the_hole_e": [2.21, 1.98], "correction_for_the_hole's_images_already_included_eV": 2.68}}, {"line": "O 1s", "atom": "O5", "which_is": "surface O bonded to 2 Ti, and to In of the species", "atoms_like_it_with_itself": 2, "bond_lengths_ang": {"Ti": [1.87, 1.96], "species In": [2.24]}, "height_over_the_clean_face's_outermost_heavy_atom_ang": 0.0, "binding_energy_eV": {"r²SCAN": 535.67, "HSE06": 535.72, "PBEsol": 535.76}, "shifts": [{"from": "the substrate's own line", "eV": {"r²SCAN": -0.39, "HSE06": -0.42, "PBEsol": -0.35}, "initial-state_part_in_r²SCAN_eV": -0.46, "final-state_part_in_r²SCAN_eV": 0.07}], "in_r²SCAN": {"bader_charge_without_and_with_the_hole_e": [-1.17, -0.76], "correction_for_the_hole's_images_already_included_eV": 2.71}}], "agreement_of_the_functionals": {"shifts_whose_sign_they_agree_on": 4, "shifts_whose_sign_they_disagree_on": 0, "other_shifts_within_0.1_eV_of_zero_in_one_or_more": 1, "their_mean_span": "0.17 eV, or 48% of the shifts' mean size"}, "clean_face's_top_atoms'_binding_energies_in_r²SCAN_eV": ["O bonded to 2 Ti, 0.0 Å deep: 535.33", "Ti bonded to 6 O, 1.1 Å deep: 463.20", "O bonded to 3 Ti, 1.1 Å deep: 536.12", "Ti bonded to 5 O, 1.4 Å deep: 463.79", "O bonded to 3 Ti, 2.6 Å deep: 535.43"], "structure": {"about": "In Å, with z along the outward normal. The atoms with lines are numbered, and the rest of the species and the slab's nearest atoms follow.", "cell_ang": [[10.972, 0.0, 0.0], [3.312, 10.46, 0.0], [0.0, 0.0, 24.0]], "atoms": ["In1 0.00 0.00 0.00", "C2 -1.08 3.99 -0.52", "C3 -1.33 1.05 1.31", "Ti4 -1.05 3.95 -2.59", "O5 -1.40 -0.46 -1.68", "H -1.93 3.43 -0.14", "H -1.17 5.03 -0.21", "H -0.15 3.56 -0.14", "C 1.58 -1.45 0.17", "H 2.46 -1.07 -0.34", "H 1.31 -2.42 -0.26", "H 1.85 -1.61 1.22", "H -0.90 1.98 1.67", "H -2.25 1.26 0.77", "H -1.56 0.40 2.16", "Ti -2.69 -1.33 -2.72", "O -0.54 5.81 -2.82", "O -2.99 4.02 -2.81", "Ti -0.35 0.47 -3.05", "O 0.90 3.80 -2.79", "O -1.52 2.04 -2.83", "O 0.82 1.25 -1.67", "O -1.04 3.91 -4.96", "O -1.52 -0.44 -4.25", "O 4.18 9.27 -2.90", "O 1.82 7.51 -2.81", "O -2.94 6.52 -1.69", "Ti 6.09 9.15 -3.14", "O -3.88 0.32 -2.78", "O 5.63 7.29 -2.80", "Ti 1.34 5.63 -3.15", "Ti -3.42 2.19 -3.15", "O -3.87 -2.18 -1.67", "O 6.57 10.99 -2.79", "Ti 3.71 7.40 -3.16", "O 8.02 9.03 -2.80", "Ti -1.77 7.41 -2.76", "Ti -4.16 5.67 -2.76"]}, "run_times": ["the ground state of a slab in VASP, in PBEsol and then r²SCAN, with its answer to a field (139 atoms): 1,147 s on 16 vCPUs (Intel Xeon).", "the ground state of a slab in VASP, in PBEsol and then r²SCAN and then HSE06 (139 atoms): 2,618 s on 16 vCPUs (Intel Xeon).", "a core hole of a slab in VASP, in PBEsol and then r²SCAN, 5 runs (139 atoms): 653 to 881 s each on 16 vCPUs (AMD EPYC, Intel Xeon).", "a core hole of a slab in VASP, in PBEsol and then r²SCAN and then HSE06, 5 runs (139 atoms): 2,148 to 2,723 s each on 16 vCPUs (AMD EPYC, Intel Xeon)."]}